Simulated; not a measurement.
{"formula": "YSnS", "space_group": "P4/nmm", "property": "plasma frequency and Fermi velocity", "method": {"name": "r²SCAN", "program": "The DFT code and BoltzTraP2 26.3.1", "known_error": "In our tests on 28 metals, its plasma frequencies missed the measured ones by 13% in the median and were mostly too high, most of all in the magnets Fe and FeSn, at 1.7 and 2.6 times the measured."}, "notes": ["BoltzTraP2 interpolated the bands from 858 irreducible k-points. The sums over the Fermi surface are at 300 K, without spin–orbit coupling. The plasma frequency is Drude's, unscreened. All electrons are taken to have one mean free path λ, which isn't calculated. Correlations that make electrons heavier are left out."], "structure": {"origin_choice": 2, "cell": {"a": 3.988, "c": 8.982}, "sites": [["Y", "2c", 0.25, 0.25, 0.3136], ["Sn", "2a", 0.75, 0.25, 0], ["S", "2c", 0.25, 0.25, 0.6222]], "relaxed_in": "r²SCAN", "starting_structure": "a calculated one from the Alexandria database"}, "values": {"plasma_frequency_eV": 5.33, "rms_fermi_velocity_1e5_m_per_s": 8.44, "resistivity_times_mean_free_path_1e-16_ohm_m2": 17.8, "lowest_plasma_frequency_eV": 1.87, "highest_plasma_frequency_eV": 6.39, "resistivity_times_mean_free_path_along_best_axis_1e-16_ohm_m2": 13.0, "resistivity_times_mean_free_path_along_worst_axis_1e-16_ohm_m2": 68.6}, "ground_state": {"method": "r²SCAN", "program": "dft", "energy_above_hull_meV_per_atom": 79, "magnetic_order": "none"}, "notes_on_the_results": {"notes": ["The plasma frequency is 6.39 eV in the ab plane and 1.87 along c, with a root mean square of 5.33. On their own k-mesh, these sums have 0.36 states per eV and atom at the Fermi level.", "The resistivity times λ is 13.0 × 10⁻¹⁶ Ω m² in the ab plane and 68.6 along c, with a harmonic mean of 17.8."]}, "run_times": {"this_property": ["r²SCAN single point with band energies, 2 runs (6 atoms, 294 k-points): 15 s (bands at 65 k-points) and 16 s (bands at 147 k-points) on 4 vCPUs (Intel Xeon).", "r²SCAN single point with band energies, 5 runs (6 atoms, 294 k-points): from 4 s to 8 s (both of those: bands at 320 k-points) on 16 vCPUs, summing to 28 s.", "BoltzTraP2, band interpolation and Boltzmann transport, 4 runs (6 atoms, 3 bands): from 6 s (65 irreducible k-points) to 10 s (858 irreducible k-points) on 4 vCPUs (Intel Xeon), summing to 30 s.", "Together these used 12 vCPU-minutes."]}}